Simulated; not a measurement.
{"film": "amorphous GeO₂", "guest": "Y", "method": "Plane-wave PAW DFT in our DFT code, at Γ, in fixed periodic cells with one added atom of the guest. Many starts were proposed by a learned potential, and r²SCAN found every structure here, with a cutoff of 330 eV, coarse grids and a held total spin. Energies are single points at those structures, with a free spin and the program's search for lower electronic states, in r²SCAN, r²SCAN+rVV10 and PBEsol at 570 eV, and in HSE06 and DD-PBE0 at 510 eV. (The cutoffs are smooth, and the program's warnings quote their upper ends, 10% higher.) Another method may prefer another site, spin or path than r²SCAN's. DD-PBE0 is PBE0 with 1/ε∞ of exact exchange, here 0.4. A full shell with a wide gap was tested for a magnetic state only in r²SCAN. There is no spin–orbit coupling, and no thermal or zero-point term. A cell's highest filled and lowest empty Kohn–Sham levels are given where they lie at the guest, shifted for its images, which can put them outside the gap.", "cells": "The film is modelled by 6 periodic cells, with no surface, which were chosen from 11 for a low energy and a wide gap. First the learned potential PET-MAD-S 1.6 quenched them from the melt at a median rate of about 60 K/ps, with springs to keep hot anions from pairing. r²SCAN, in an earlier build of our DFT code, then aged each by keeping whichever of over 100 local disturbances lowered it, and r²SCAN+rVV10 relaxed it to zero stress. This record uses 2 of them.", "check_against_measurements": "We found no measured energy of solution or charge level to check these against. Ten ions' bonds in silica, two silicate glasses and As₂Se₃ were a mean of 3.7% from those in X-ray absorption, and mostly too long, which missed our mark of 3%. The measured ions have compensating charges nearby, which these lack, and six are in a glass of another composition.", "known_errors": "Cells scatter by a median 0.14 eV, and in 10 trials another seed's first search moved the stablest energy by a mean of 0.15 eV (each about 6% of a typical one), and at worst by 0.65 eV. In cells four times as large, 9 energies at charge +1 moved by a mean of 0.02 eV (about 1%), 16 at +2 by 0.10 eV (2%), and 10 at higher charges by 0.25 eV (5%), and at worst by 0.53 eV. About a tenth of charged sites have a potential that is centred away from the guest, and can be further off. VASP's r²SCAN, at the same structures, differed from 21 energies of solution by a mean of 0.04 eV (1.5%). A search twice as hard found a site over 0.1 eV lower for 16 of 81 charges, and ended that much higher for 3. Real films have rarer and deeper sites, and other defects, than a few small cells do, and their density may differ.", "film_alone": {"atoms_in_a_cell": {"Ge": 36, "O": 72}, "density_g_per_cm3": 3.45, "r²SCAN_permittivity_at_Γ_as_a_median_of_three_cells": {"static": 5.12, "optical": 2.5}, "gap_at_Γ_eV": {"r²SCAN": 4.08, "r²SCAN+rVV10": 4.04, "PBEsol": 3.39, "HSE06": 5.33, "DD-PBE0": 7.73}}, "definitions": "An energy of solution is that of moving one atom from its own crystal (hcp Y, relaxed in each semilocal method on a dense mesh), or from the vacuum, to the lowest site found in a cell. Any electrons go to or from the middle of that method's gap. A real contact sets another Fermi level, and each eV higher adds the charge × 1 eV, so a negative energy needn't mean that the metal dissolves. A charge is the whole cell's, and needn't be the guest's oxidation state. Its images are corrected by Kumagai and Oba's scheme. Charges from 0 to +3 were tried. A learned potential relaxed over 100 starts in a cell, in its voids and its bonds, and at each charge r²SCAN relaxed the lowest few and some others. The guest replaces no atom, so a slow reaction with the film could end lower. A charge has values only if r²SCAN leaves no loose electron, hole or spin in the film in at least half of the cells, though the film's own bonds may take up or give a pair of electrons. A level under 0 or over the gap lies in a band. Two of the film's atoms count as bonded up to 0.33 Å over their covalent radii's sum, unless both are Si, Ge, B or P and they share two or more N, O or C neighbours. A bond is listed as broken or made only if their distance also changes by over 0.5 Å, and a metal's contacts with metals, Si or Ge aren't listed.", "stablest_charge_at_mid-gap": {"r²SCAN": "+1", "r²SCAN+rVV10": "+1", "PBEsol": "+1", "HSE06": "+1", "DD-PBE0": "+1"}, "its_mean_energy_of_solution_eV": {"from_its_crystal": {"r²SCAN": -6.41, "r²SCAN+rVV10": -6.54, "PBEsol": -6.15}, "from_the_free_atom": {"r²SCAN": -10.52, "r²SCAN+rVV10": -10.87, "PBEsol": -10.77, "HSE06": -10.37, "DD-PBE0": -10.51}}, "references'_moments_μB": {"the_free_atom": 1.0, "an_atom_of_its_crystal": {"r²SCAN": 0.7, "r²SCAN+rVV10": 0.6, "PBEsol": 0.0}}, "mean_charge_levels_over_the_valence_edge_eV": {"r²SCAN": {"+3/+1": 1.44}, "r²SCAN+rVV10": {"+3/+1": 1.45}, "PBEsol": {"+3/+1": 1.17}, "HSE06": {"+3/+1": 2.31}, "DD-PBE0": {"+3/+1": 3.77}}, "methods_agree_on": {"the_stablest_charge": true, "the_sign_from_its_crystal": true, "the_sign_from_the_free_atom": true}, "by_charge": {"+1": {"mean_from_its_crystal_eV": {"r²SCAN": -6.41, "r²SCAN+rVV10": -6.54, "PBEsol": -6.15}, "mean_from_the_free_atom_eV": {"r²SCAN": -10.52, "r²SCAN+rVV10": -10.87, "PBEsol": -10.77, "HSE06": -10.37, "DD-PBE0": -10.51}, "r²SCAN_lowest_sites": {"cell 1": {"from_its_crystal_eV": -6.41, "the_same_in_VASP_6.6.1_eV": -6.49, "charge_correction_in_that_eV": 0.36, "film's_bonds_changed": {"broken": {"Ge–O": 1}}, "neighbours_Å": "O 2.08, O 2.24, O 2.33, O 2.40, O 2.41, O 2.56", "guest's_Bader_charge_e": 2.31, "cell's_moment_μB": 0, "highest_filled_level": {"over_the_film's_valence_edge_eV": 0.42, "share_on_the_guest": 0.01}, "atoms_within_3.6_Å_of_the_guest_xyz": "O 0.49 1.95 -0.51; O -1.77 0.62 1.22; O 1.91 -0.47 1.24; O -0.75 -1.81 1.38; O 1.11 -0.60 -2.05; O -0.79 -2.13 -1.18; O -0.03 -0.14 3.18; Ge -1.71 -0.74 2.71; Ge 0.25 2.55 -2.10; Ge -1.02 -3.15 0.32; O -1.26 1.76 -2.55; Ge 0.35 -2.17 -2.53; Ge 1.43 -1.02 2.95"}, "cell 2": {"from_its_crystal_eV": -6.41, "charge_correction_in_that_eV": 0.38, "film's_bonds_changed": {"broken": {"Ge–O": 1}}, "neighbours_Å": "O 2.06, O 2.26, O 2.34, O 2.35, O 2.43, O 2.48, O 2.60", "guest's_Bader_charge_e": 2.29, "cell's_moment_μB": 0, "highest_filled_level": {"over_the_film's_valence_edge_eV": -0.15, "share_on_the_guest": 0.01}, "atoms_within_3.6_Å_of_the_guest_xyz": "O 0.19 -2.05 0.04; O 1.89 1.23 0.02; O 0.43 1.04 -2.06; O -0.51 2.29 0.15; O -1.82 -0.47 1.54; O 0.63 -0.24 2.39; O -2.41 -0.39 -0.89; Ge 1.00 2.66 -1.02; Ge -0.88 -1.11 2.88; Ge -2.93 -1.40 0.49; O 3.19 -1.14 0.50; Ge -0.72 -3.24 0.87; Ge 3.48 0.48 -0.08; Ge -1.92 2.82 1.05"}}}, "+2": {"mean_from_its_crystal_eV": {"r²SCAN": -5.12, "r²SCAN+rVV10": -5.32, "PBEsol": -4.99}, "mean_from_the_free_atom_eV": {"r²SCAN": -9.23, "r²SCAN+rVV10": -9.65, "PBEsol": -9.6, "HSE06": -9.19, "DD-PBE0": -9.52}, "r²SCAN_lowest_sites": {"cell 1": {"from_its_crystal_eV": -5.08, "the_same_in_VASP_6.6.1_eV": -5.12, "charge_correction_in_that_eV": 1.27, "film's_bonds_changed": "none", "neighbours_Å": "O 2.29, O 2.31, O 2.31, O 2.41, O 2.43, O 2.50, O 2.71, O 2.84", "guest's_Bader_charge_e": 2.34, "cell's_moment_μB": 1.0, "guest's_Hirshfeld_moment_μB": 0.02, "atoms_within_3.6_Å_of_the_guest_xyz": "O 0.35 2.19 0.56; O -2.04 0.04 1.08; O 2.06 0.22 1.02; O 0.37 -2.33 0.49; O 1.47 0.59 -1.84; O 0.05 0.31 2.48; O -0.80 -0.27 -2.57; O -1.98 -1.94 -0.61; Ge 1.43 1.52 2.24; Ge 0.24 1.10 -3.04; Ge -1.67 0.36 2.82; O -2.53 1.88 -1.02; Ge -3.20 -1.10 0.33; Ge -0.94 -3.33 -0.29"}, "cell 2": {"from_its_crystal_eV": -5.16, "charge_correction_in_that_eV": 1.21, "film's_bonds_changed": {"broken": {"Ge–O": 1}, "made": {"Ge–O": 1}}, "neighbours_Å": "O 2.11, O 2.28, O 2.33, O 2.34, O 2.50, O 2.54", "guest's_Bader_charge_e": 2.33, "cell's_moment_μB": 1.0, "guest's_Hirshfeld_moment_μB": 0.02, "highest_filled_level": {"over_the_film's_valence_edge_eV": 0.79, "share_on_the_guest": 0.01}, "lowest_empty_level": {"over_the_film's_valence_edge_eV": 2.2, "share_on_the_guest": 0.02}, "atoms_within_3.6_Å_of_the_guest_xyz": "O 0.23 -1.52 1.45; O -1.45 1.53 -0.84; O 1.60 1.70 0.07; O -1.03 0.80 1.95; O 1.84 -0.24 -1.67; O -0.61 -0.29 -2.45; Ge 2.69 1.29 -1.31; Ge -1.51 1.24 -2.61; Ge 0.97 -0.69 -3.19; Ge -1.06 -0.46 3.36; Ge 1.20 -2.95 1.63"}}}, "+3": {"mean_from_its_crystal_eV": {"r²SCAN": -5.2, "r²SCAN+rVV10": -5.41, "PBEsol": -5.09}, "mean_from_the_free_atom_eV": {"r²SCAN": -9.32, "r²SCAN+rVV10": -9.75, "PBEsol": -9.7, "HSE06": -9.65, "DD-PBE0": -10.32}, "r²SCAN_lowest_sites": {"cell 1": {"from_its_crystal_eV": -5.32, "the_same_in_VASP_6.6.1_eV": -5.38, "charge_correction_in_that_eV": 2.61, "film's_bonds_changed": "none", "neighbours_Å": "O 2.24, O 2.31, O 2.32, O 2.33, O 2.40, O 2.47, O 2.50", "guest's_Bader_charge_e": 2.35, "cell's_moment_μB": 0, "atoms_within_3.6_Å_of_the_guest_xyz": "O -1.58 -1.10 1.15; O 2.19 -0.73 -0.04; O 0.12 0.59 -2.24; O 1.27 1.93 -0.35; O 0.06 -1.86 -1.52; O 0.77 -1.41 1.88; O -2.34 0.87 -0.16; Ge 1.56 1.64 -2.13; Ge -3.04 -0.10 1.19; Ge -0.01 -0.98 -3.11; Ge 2.22 -2.14 1.13; Ge -0.79 -2.04 2.46"}, "cell 2": {"from_its_crystal_eV": -5.09, "charge_correction_in_that_eV": 2.73, "film's_bonds_changed": "none", "neighbours_Å": "O 2.29, O 2.29, O 2.35, O 2.39, O 2.41, O 2.50, O 2.71", "guest's_Bader_charge_e": 2.36, "cell's_moment_μB": 0, "atoms_within_3.6_Å_of_the_guest_xyz": "O 0.39 2.08 -0.88; O -1.35 -1.71 -0.70; O 0.40 -0.48 -2.26; O -1.99 0.29 1.30; O 1.08 -0.84 1.99; O -1.90 1.10 -1.20; O 2.55 0.78 -0.43; Ge -0.78 -1.85 -2.49; Ge -2.97 1.33 0.19; Ge -1.01 2.42 -1.99; Ge 2.13 2.26 -1.29; O 2.34 1.68 2.12; Ge 2.63 -0.02 2.44"}}}}, "charges_with_no_value": {"0": "In r²SCAN an electron lies in the film, away from the guest, in most or all of the cells."}, "doubts": ["Some of these results are doubtful; see the notes after them."], "notes_on_the_results": {"doubts": ["At charge +2 in cell 1, in r²SCAN, r²SCAN+rVV10 and PBEsol, an electron lies in the film, away from the guest.", "At charge +2 in cell 1, in HSE06 and DD-PBE0, much of the spin lies in the film, away from the guest."]}, "run_times": ["relaxations with a learned potential, and not DFT, 16 runs (109 atoms): 5 to 21 s each on one shared H100.", "relaxations at each charge, in r²SCAN at the searches' cutoff, in our DFT code, 2 runs (109 atoms): 91 to 104 s each on one H100.", "single points in r²SCAN, then r²SCAN+rVV10, then PBEsol, with the search for lower states, in our DFT code, 8 runs (108 to 109 atoms): 54 to 731 s each on 8 vCPUs (AMD EPYC, AMD EPYC 9755).", "single points in HSE06, then DD-PBE0, with the search for lower states, in our DFT code, 2 runs (108 atoms): 15 s each on one H200.", "relaxations of the film with the guest taken out, in r²SCAN at the searches' cutoff, in our DFT code, 2 runs (108 atoms): 255 to 285 s each on 4 vCPUs (AMD EPYC 9755).", "single points in HSE06, then DD-PBE0, with the search for lower states, in our DFT code, 6 runs (109 atoms): 22 to 45 s each on one H100.", "the free atom in r²SCAN, in our DFT code (1 atoms): 145 s on 8 vCPUs (AMD EPYC).", "the free atom in r²SCAN+rVV10, in our DFT code (1 atoms): 207 s on 8 vCPUs (AMD EPYC).", "the free atom in PBEsol, in our DFT code (1 atoms): 84 s on 8 vCPUs (AMD EPYC).", "the free atom in HSE06, in our DFT code (1 atoms): 171 s on 8 vCPUs (AMD EPYC).", "the free atom in DD-PBE0, in our DFT code (1 atoms): 221 s on 8 vCPUs (AMD EPYC 9755).", "the guest's own crystal, relaxed in r²SCAN, in our DFT code (2 atoms): 64 s on 8 vCPUs (AMD EPYC).", "the guest's own crystal, relaxed in r²SCAN+rVV10, in our DFT code (2 atoms): 63 s on 8 vCPUs (AMD EPYC).", "the guest's own crystal, relaxed in PBEsol, in our DFT code (2 atoms): 26 s on 8 vCPUs (AMD EPYC)."]}